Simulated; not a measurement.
{"formula": "La3ScZn4", "space_group": "P4/mmm", "property": "plasma frequency and Fermi velocity", "method": {"name": "r²SCAN", "program": "The DFT code and BoltzTraP2 26.3.1", "known_error": "In our tests on 28 metals, its plasma frequencies missed the measured ones by 13% in the median and were mostly too high, most of all in the magnets Fe and FeSn, at 1.7 and 2.6 times the measured."}, "notes": ["BoltzTraP2 interpolated the bands from 275 irreducible k-points. The sums over the Fermi surface are at 300 K, without spin–orbit coupling. The plasma frequency is Drude's, unscreened. All electrons are taken to have one mean free path λ, which isn't calculated. Correlations that make electrons heavier are left out.", "These are the figures of the magnetic order that is given, and can change much with that order."], "caution": "The crystal's structure or ground state is in some doubt; see the notes after the results.", "structure": {"cell": {"a": 3.599, "c": 14.976}, "sites": [["La", "1a", 0, 0, 0], ["La", "2g", 0, 0, 0.2647], ["Sc", "1b", 0, 0, 0.5], ["Zn", "2h", 0.5, 0.5, 0.1311], ["Zn", "2h", 0.5, 0.5, 0.4059]], "relaxed_in": "r²SCAN", "starting_structure": "a calculated one from the Alexandria database"}, "values": {"plasma_frequency_eV": 3.18, "rms_fermi_velocity_1e5_m_per_s": 3.04, "resistivity_times_mean_free_path_1e-16_ohm_m2": 17.1, "lowest_plasma_frequency_eV": 1.78, "highest_plasma_frequency_eV": 3.69, "resistivity_times_mean_free_path_along_best_axis_1e-16_ohm_m2": 13.2, "resistivity_times_mean_free_path_along_worst_axis_1e-16_ohm_m2": 41.6, "spin_polarisation_of_current_percent": -16}, "ground_state": {"method": "r²SCAN", "program": "dft", "energy_above_hull_meV_per_atom": 33, "magnetic_order": "ferromagnetic", "kind_of_order_is_decided_in_this_method": false}, "notes_on_the_results": {"notes": ["The plasma frequency is 3.69 eV in the ab plane and 1.78 along c, with a root mean square of 3.18.", "The resistivity times λ is 13.2 × 10⁻¹⁶ Ω m² in the ab plane and 41.6 along c, with a harmonic mean of 17.1.", "The mean plasma frequency is 2.06 eV for the majority spin and 2.42 eV for the minority spin, which add in squares. In these sums the two spins have 0.55 and 0.47 states per eV and atom, with root-mean-square velocities of 2.67 and 3.42 × 10⁵ m/s. With one relaxation time, the current's spin polarisation is 16%, in favour of the minority spin.", "The remaining notes are on the crystal's structure and ground state.", "The magnetic order is undecided, since the lowest states are too close to rank with confidence. DFT often gives a metal weak moments that the real one lacks, so this one's may not be real."]}, "run_times": {"this_property": ["r²SCAN single point with band energies, 5 runs (8 atoms, 484 k-points, spin-polarised): from 25 s (bands at 56 k-points) to 37 s (bands at 275 k-points) on 16 vCPUs (AMD EPYC), summing to 2.6 min.", "BoltzTraP2, band interpolation and Boltzmann transport, 3 runs (8 atoms): from 5 s (18 bands, 56 irreducible k-points) to 7 s (19 bands, 275 irreducible k-points) on 4 vCPUs (AMD EPYC), summing to 18 s.", "Together these used 44 vCPU-minutes."]}}